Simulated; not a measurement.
{"formula": "TiS3", "space_group": "P2_1/m", "property": "lattice thermal conductivity", "of": {"temperature_K": 300}, "method": {"name": "the phonons' Boltzmann equation with three-phonon, four-phonon and isotope scattering, and wave-like tunnelling between branches, on forces from r²SCAN+rVV10", "program": "The DFT code, phono3py 4.13 and FourPhonon 1.3, with our own scripts for the force constants", "known_error": "In our test of r²SCAN+rVV10 near 300 K on 14 crystals of layers or chains, and none of molecules, it was typically a factor of 1.4 from the measured value, and mostly too high."}, "notes": ["The conductivity is a mean over directions, for the perfect lattice as it is at 0 K, whether or not that survives to this temperature.", "The force constants were fitted to the forces in 178 randomly displaced supercells, with Born charges found by perturbation theory with r²SCAN.", "Across weak bonds the value is the least sure: in three layered crystals, other random supercells moved it by 11 to 24%, and the ratio of the best direction to the worst by up to 37%.", "The strongest bonds set the cubic forces' share, which says little of a loosely held atom.", "The carriers' medians are weighted by the heat that each mode carries, and that of the free path needn't be the product of the other two. These medians follow whichever modes still carry the heat, so more scattering can raise them.", "The carriers' speed along a direction is only its part that way, and the figures that name no direction are of the mean.", "Branches are counted from the lowest at each wavevector.", "The phonons' mesh has 1,309 wavevectors, and a listed mode's share of the heat is that of all its equivalent wavevectors together. The modes nearest Γ also stand for the longer waves that the mesh misses, so their shares, and those of the lowest frequencies, depend on the mesh.", "Tunnelling between branches is in the conductivity, and is left out of the shares of the heat and of the medians. Tunnelling isn't calculated again for any figure in grains, with one isotope or without four-phonon scattering.", "The grains' walls are taken to scatter every phonon.", "Wavevectors q are in the reciprocal axes of the conventional cell."], "caution": "The crystal's structure or ground state is in some doubt; see the notes after the results.", "structure": {"cell": {"a": 4.996, "b": 3.402, "c": 8.818, "beta": 97.44}, "sites": [["Ti", "2e", 0.2155, 0.25, 0.3476], ["S", "2e", 0.0293, 0.25, 0.822], ["S", "2e", 0.6227, 0.25, 0.8254], ["S", "2e", 0.7381, 0.25, 0.4498]], "relaxed_in": "r²SCAN+rVV10", "starting_structure": "a measured one from the Crystallography Open Database"}, "values": {"conductivity_W_per_m_K": 8.5, "conductivity_by_axis_W_per_m_K": {"a": 7.7, "b": 16, "c": 1.8}, "principal_conductivities_W_per_m_K": [1.7, 7.7, 16], "isotopically_pure_conductivity_W_per_m_K": 8.6, "conductivity_in_100_nm_grains_W_per_m_K": 5.8, "lattice_thermal_diffusivity_mm2_per_s": 4.4, "isochoric_heat_capacity_MJ_per_m3_K": 1.93, "heat_carriers": {"median_free_path_nm": 33, "median_speed_km_per_s": 3.2, "median_lifetime_ps": 9.4, "percent_of_heat_capacity_that_carries_half_the_heat": 1.9}, "heat_carriers_along_the_best_direction": {"median_speed_km_per_s": 3.1, "median_lifetime_ps": 8.0, "percent_of_heat_capacity_that_carries_half_the_heat": 1.4}, "heat_carriers_along_the_worst_direction": {"median_speed_km_per_s": 2.3, "median_lifetime_ps": 49, "percent_of_heat_capacity_that_carries_half_the_heat": 0.06}, "frequency_below_which_heat_is_carried_cm-1": {"50%": 70, "90%": 161}, "percent_of_heat_by_frequency_cm-1": {"0 to 20": 6, "20 to 40": 15, "40 to 60": 24, "60 to 80": 11, "80 to 100": 12, "100 to 120": 9, "120 to 140": 9, "140 to 160": 5, "160 to 180": 4, "180 to 200": 2, "over 200": 4}, "percent_of_heat_by_branch": {"1": 27, "2": 25, "3": 25, "4": 3, "5": 3, "6": 5, "7 to 24": 12}, "modes_that_carry_the_most_heat": [{"branch": 2, "at": "q = (0, 1/17, 0)", "equivalent_wavevectors": 2, "frequency_cm-1": 19, "speed_km_per_s": 3.4, "lifetime_ps": 190, "percent_of_heat": 2.2}, {"branch": 3, "at": "q = (0, 1/17, 1/7)", "equivalent_wavevectors": 4, "frequency_cm-1": 46, "speed_km_per_s": 6.8, "lifetime_ps": 29, "percent_of_heat": 2.2}, {"branch": 3, "at": "q = (1/11, 1/17, 0)", "equivalent_wavevectors": 4, "frequency_cm-1": 51, "speed_km_per_s": 6.2, "lifetime_ps": 32, "percent_of_heat": 2.1}, {"branch": 3, "at": "q = (0, 1/17, 0)", "equivalent_wavevectors": 2, "frequency_cm-1": 43, "speed_km_per_s": 7.3, "lifetime_ps": 39, "percent_of_heat": 2.0}, {"branch": 1, "at": "q = (0, 1/17, 1/7)", "equivalent_wavevectors": 4, "frequency_cm-1": 21, "speed_km_per_s": 3.2, "lifetime_ps": 120, "percent_of_heat": 2.0}, {"branch": 3, "at": "q = (1/11, 1/17, −1/7)", "equivalent_wavevectors": 4, "frequency_cm-1": 52, "speed_km_per_s": 6.1, "lifetime_ps": 29, "percent_of_heat": 1.7}, {"branch": 2, "at": "q = (1/11, 0, 0)", "equivalent_wavevectors": 2, "frequency_cm-1": 20, "speed_km_per_s": 3.1, "lifetime_ps": 140, "percent_of_heat": 1.4}, {"branch": 3, "at": "q = (1/11, 1/17, 1/7)", "equivalent_wavevectors": 4, "frequency_cm-1": 53, "speed_km_per_s": 6.0, "lifetime_ps": 25, "percent_of_heat": 1.3}], "heat_capacity_weighted_anharmonic_linewidth_percent_of_frequency": 2.4, "cubic_forces_at_classical_thermal_displacements_percent_of_harmonic": 17, "four_phonon_percent_of_heat_carrying_phonons_scattering": 11, "tunnelling_percent_of_conductivity": 2}, "measured": ["Measured: thermal conductivity 3.7 W/(m K) (polycrystal, 95% dense, 325 K, laser flash diffusivity).", "Measured: thermal conductivity 3.5 W/(m K) (polycrystal, 95% dense, laser flash diffusivity from 323 K)."], "ground_state": {"method": "r²SCAN+rVV10", "program": "dft", "energy_above_hull_meV_per_atom": 0, "magnetic_order": "none"}, "notes_on_the_results": {"notes": ["The direction of the lowest principal value lies 1° from the normal to a and b.", "The conductivity would be 17% higher without four-phonon scattering, and 4% lower in the relaxation-time approximation.", "Our own correction for the longest sound waves, which phono3py's mesh samples poorly, gives 9% of the conductivity.", "A separate calculation of its harmonic spectrum, by frozen waves, found no imaginary mode at its own wavevectors.", "The remaining notes are on the crystal's structure and ground state.", "Learned potentials relaxed some other structures of this formula and put them higher, and DFT didn't calculate them, so one may still be lower.", "In r²SCAN+rVV10, a gap as narrow as this crystal's is often half the real one, or less."]}, "run_times": {"this_property": ["Drawing of randomly displaced supercells: 1 s on 4 vCPUs (Intel Xeon).", "r²SCAN+rVV10 single point, 120 runs: from 11 s (24 atoms, 20 k-points) to 63 s (40 atoms, 2×2×2 k-mesh) on 16 vCPUs, summing to 45 min.", "r²SCAN+rVV10 single point, 62 runs: from 23 s (24 atoms, 12 k-points) to 1.7 min (32 atoms, 9 k-points) on 4 vCPUs, summing to 50 min.", "r²SCAN DFPT permittivity and Born charges with their ground state (8 atoms, 288 k-points, 1,152-point k-mesh for the field's response in a reduced basis): 3.0 min on 16 vCPUs (Intel Xeon).", "phono3py and FourPhonon, phonon Boltzmann transport with three-phonon scattering and randomly sampled four-phonon processes, after a fit of force constants to given forces (8 atoms, 1,309 three-phonon q-points): 5.7 min on 16 vCPUs (AMD EPYC).", "Together these used 18 vCPU-hours."]}}